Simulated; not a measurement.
{"series": "Bilayers of one compound, of Bi₂Se₃'s type, with a centre of inversion", "what_changes": "the compound", "about": "These values are gathered from the members' own records, and the series may have further members that aren't given here. A pair of members is compared in the methods that have both. The methods disagree on it if two put it in opposite orders, each by more than any stated margin, and it's otherwise too close to tell if one is within that margin. Signs are counted likewise. A percentage is null where the mean size is within the margin. Agreement between methods doesn't show that they're right.", "quantities": [{"quantity": "the barrier to sliding out of the lower hollow, in meV per cell"}, {"quantity": "the binding energy, in meV/Å²"}, {"quantity": "the spacing in the lower hollow, in Å", "methods_and_checks": ["Plane-wave PAW DFT in VASP, for free-standing layers with static nuclei, each in its method's own structure. Any values in HSE06 or the RPA are instead single points on the r²SCAN+rVV10 structures. Each layer's type of structure is assumed, and it may never have been made in that form. r²SCAN+rVV10's steps are 10% off measured ones in bilayers and 20% in thicker stacks, for BN and dichalcogenides. It puts MoS₂'s above those of WS₂, MoSe₂ and WSe₂, where the one study of all four puts it lowest. Barriers, binding energies and gaps weren't checked against measurements, and the one wall's width that was is 51% too large. "], "members": [{"member": "Two layers of Bi₂Se₃, parallel", "r²SCAN+rVV10": 2.822, "LDA": 2.397}, {"member": "Two layers of Sb₂Te₃, parallel", "note": "In rev-vdW-DF2 with spin–orbit coupling a gap is under 0.15 eV, or closed. So small a gap is rough, since the k-mesh and the smearing can move it by a few hundredths of an eV or more. Its own record lists a doubt.", "r²SCAN+rVV10": 2.993, "LDA": 2.568}, {"member": "Two layers of Bi₂SeTe₂, parallel", "r²SCAN+rVV10": 3.107, "LDA": 2.679}, {"member": "Two layers of Bi₂Te₃, parallel", "r²SCAN+rVV10": 2.987, "LDA": 2.555}], "agreement": {"margin": 0.005, "all methods": {"on_each_member's_sign": {"agree": 4, "disagree": 0}, "on_each_pair's_order": {"agree": 5, "disagree": 0, "too_close_to_tell": 1}}, "LDA against r²SCAN+rVV10": {"on_each_member's_sign": {"agree": 4, "disagree": 0}, "on_each_pair's_order": {"agree": 6, "disagree": 0}, "mean_difference": -0.428, "mean_absolute_difference_as_percent_of_the_mean_size": 14.4, "mean_absolute_difference_in_changes_between_members_as_percent_of_their_mean_size": 2.8}}}, {"quantity": "the gap in the hollow that is lower in r²SCAN+rVV10, in eV", "methods_and_checks": ["Plane-wave PAW DFT in VASP, for free-standing layers with static nuclei, each in its method's own structure. Any values in HSE06 or the RPA are instead single points on the r²SCAN+rVV10 structures. Each layer's type of structure is assumed, and it may never have been made in that form. r²SCAN+rVV10's steps are 10% off measured ones in bilayers and 20% in thicker stacks, for BN and dichalcogenides. It puts MoS₂'s above those of WS₂, MoSe₂ and WSe₂, where the one study of all four puts it lowest. Barriers, binding energies and gaps weren't checked against measurements, and the one wall's width that was is 51% too large. "], "members": [{"member": "Two layers of Bi₂Se₃, parallel", "r²SCAN+rVV10": 0.849, "LDA": 0.385, "HSE06": 1.063}, {"member": "Two layers of Sb₂Te₃, parallel", "note": "In rev-vdW-DF2 with spin–orbit coupling a gap is under 0.15 eV, or closed. So small a gap is rough, since the k-mesh and the smearing can move it by a few hundredths of an eV or more. Its own record lists a doubt.", "r²SCAN+rVV10": 0.602, "LDA": 0.349, "HSE06": 0.75}, {"member": "Two layers of Bi₂SeTe₂, parallel", "r²SCAN+rVV10": 0.839, "LDA": 0.428, "HSE06": 1.014}, {"member": "Two layers of Bi₂Te₃, parallel", "r²SCAN+rVV10": 0.899, "LDA": 0.507, "HSE06": 1.062}]}]}